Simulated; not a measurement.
{"formula": "ZnTi2Sn2O7", "space_group": "C2/c", "property": "band gap", "method": {"name": "HSE06, without phonons or spin–orbit coupling, but for the values that name the coupling", "program": "dft", "known_error": "In our tests on 25 oxides of early transition metals to which it gave 2 to 4 eV, HSE06 missed the measured gap, mostly an edge of absorption, by 0.4 eV on average, and was usually too wide."}, "notes": ["HSE06's band edges were sought on its k-mesh, at points where the ground state's bands lie at or near their edges, and where its own levels pointed to a narrower gap. So a place that symmetry doesn't fix is usually taken from those bands, and is only rough.", "The change that spin–orbit coupling makes to the gap is from HSE06 made self-consistent with it.", "Coordinates of k are in the reciprocal axes of the conventional cell."], "structure": {"cell": {"a": 8.913, "b": 10.092, "c": 9.061, "beta": 112.84}, "sites": [["Zn", "4e", 0, 0.2312, 0.25], ["Ti", "8f", 0.1151, 0.2123, 0.6276], ["Sn", "8f", 0.2199, 0.5111, 0.4766], ["O", "4e", 0, 0.8331, 0.25], ["O", "8f", 0.0564, 0.1206, 0.4395], ["O", "8f", 0.1185, 0.3855, 0.5917], ["O", "8f", 0.18, 0.3565, 0.2856]], "relaxed_in": "r²SCAN+rVV10", "starting_structure": "a calculated one from the Alexandria database"}, "values": {"band_gap_eV": 3.84, "gap_type": "indirect", "valence_top_at": "near k = (0.67, 0.02, −0.45)", "conduction_bottom_at": "zone-boundary point k = (0, 1, 0)", "least_direct_gap_eV": 3.97, "least_direct_gap_at": "zone-boundary point k = (0, 1, 0)", "band_gap_with_spin_orbit_eV": 3.84, "least_direct_gap_with_spin_orbit_eV": 3.97}, "ground_state": {"method": "r²SCAN+rVV10", "program": "dft", "energy_above_hull_meV_per_atom": 161, "band_gap_eV": 3.12, "band_gap_with_spin_orbit_eV": 3.12, "magnetic_order": "none"}, "run_times": {"this_property": ["HSE06 single point with band energies, 2 runs (24 atoms): 18 s (12 k-points, bands at 1 k-point) and 36 s (18 k-points, bands at 5 k-points) on 16 vCPUs (AMD EPYC).", "HSE06+SOC single point with band energies (24 atoms, 12 k-points, bands at 1 k-point): 69 s on 32 vCPUs (AMD EPYC).", "Together these used 51 vCPU-minutes."]}}